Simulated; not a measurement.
{"formula": "ScZn4Al", "space_group": "C2/m", "property": "relaxed structure and formation energy", "method": {"name": "r²SCAN", "program": "dft", "known_error": "On alloys and other crystals with few anions or none in our tests, it missed measured formation enthalpies by 0.05 eV per atom and volumes by 1.5% on average. Its competing phases and elements may have used any of our builds. Put on one zero, their energies agreed within 0.13 meV per atom in nine of ten, but about one magnetic run in fifty ended in another state."}, "notes": ["The hull is built from a list of measured and predicted phases of these elements, in the same method. Most of those were relaxed by a learned potential and then loosely by DFT, which in a few left the potential's cell as it was.", "In our tests the cohesive energies of 22 transition metals missed by 0.4 eV per atom on average, and a compound carries its elements' errors in proportion.", "The states at the Fermi level are averaged over about 0.1 eV.", "The formation energy is relative to hcp Sc (ferromagnetic in r²SCAN, unlike the real metal; the moments lower that metal by about 40 meV per Sc atom), hcp Zn and fcc Al.", "Our list of phases has no other structure of this formula, so none was compared."], "structure": {"cell": {"a": 4.365, "b": 7.47, "c": 5.848, "beta": 95.15}, "sites": [["Sc", "2a", 0, 0, 0], ["Zn", "8j", 0.0301, 0.3321, 0.2474], ["Al", "2c", 0, 0, 0.5]], "relaxed_in": "r²SCAN", "before_relaxation": {"source": "a calculated one from the Alexandria database", "space_group": "C2/m", "cell": {"a": 4.417, "b": 7.57, "c": 5.899, "beta": 95.36}, "sites": [["Sc", "2a", 0, 0, 0], ["Zn", "8j", 0.031, 0.3321, 0.249], ["Al", "2c", 0, 0, 0.5]]}}, "values": {"formation_energy_eV_per_atom": -0.262, "energy_above_hull_meV_per_atom": 45, "cohesive_energy_eV_per_atom": 2.51, "band_gap_eV": 0.0, "states_at_fermi_level_per_eV_per_atom": 0.29, "unenhanced_sommerfeld_coefficient_mJ_per_K2_per_mol_of_atoms": 0.68, "density_g_per_cm3": 5.83, "volume_Å3_per_atom": 15.83, "magnetic_order": "none", "dimensions_of_bonding": 3, "is_polar": false, "nearest_neighbours_Å": {"Zn–Zn": 2.5, "Zn–Al": 2.72, "Sc–Zn": 2.87}, "neighbours": {"Sc": "12 Zn (4 at 2.87 and 8 at 2.90 Å) and 2 Al at 2.92 Å", "Zn": "5 Zn (3 at 2.50 to 2.51 and 2 at 2.88 to 2.99 Å), 3 Al (1 at 2.72, 1 at 2.90 and 1 at 3.12 Å) and 3 Sc (1 at 2.87 and 2 at 2.90 Å)", "Al": "12 Zn (4 at 2.72, 4 at 2.90 and 4 at 3.12 Å) and 2 Sc at 2.92 Å"}, "lowest_mixture_of_other_formulas": [{"formula": "Sc3Zn17", "space_group": "Im-3", "share_of_atoms": 0.51, "formation_energy_eV_per_atom": -0.263, "structure_is_from": "the Materials Project"}, {"formula": "Sc2ZnAl5", "space_group": "Pbam", "share_of_atoms": 0.267, "formation_energy_eV_per_atom": -0.47, "structure_is_by_analogy": true}, {"formula": "Sc2Zn17", "space_group": "R-3m", "share_of_atoms": 0.224, "formation_energy_eV_per_atom": -0.212, "structure_is_by_analogy": true}], "energy_above_that_mixture_meV_per_atom": 45}, "notes_on_the_results": {"notes": ["DFT reaches this structure both by itself and after a learned potential has taken the relaxation's first steps. No distortion of lower symmetry was looked for, except any that an order of spins or orbitals brings, so the crystal may be unstable against one.", "No lower state came from starting with parallel or opposed spins."]}, "run_times": {"relaxation_and_ground_state": ["The learned potential PET-MAD, first guess at the structure, which DFT may not use (6 atoms): 13 s on 4 vCPUs (Intel Xeon).", "r²SCAN single point, 8 runs (6 atoms): from 7 s (96 k-points, spin-polarised) to 18 s (960 k-points) on 4 vCPUs, summing to 89 s.", "r²SCAN single point, 5 runs (12 atoms, spin-polarised, light settings): from 5 s to 10 s (both of those: 192 k-points) on 16 vCPUs (AMD EPYC), summing to 39 s.", "r²SCAN relaxation, 2 runs (6 atoms): 8 s (375 k-points, 6 steps) and 13 s (960 k-points, 5 steps) on 16 vCPUs (AMD EPYC).", "r²SCAN relaxation (6 atoms, 180 k-points, 5 steps): 12 s on 4 vCPUs (AMD EPYC).", "r²SCAN single point with band energies (6 atoms, 486 k-points, bands at 638 k-points): 6 s on 16 vCPUs (AMD EPYC).", "Together these used 25 vCPU-minutes."]}}